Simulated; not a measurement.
{"formula": "Ca2ZrTiSi2O10", "space_group": "P-1", "property": "quasiparticle band gap", "method": {"name": "G₀W₀ from r²SCAN with the DFT code's correction for the incomplete basis, without phonons or spin–orbit coupling, but for the values that name the coupling", "program": "The DFT code, with the basis correction from", "known_error": "In our tests on 28 compounds of Ti, V or Cr, G₀W₀ from r²SCAN with the basis correction and the self-energy's diagonal alone missed 9 measured band gaps by 0.3 eV on average (by 6% in the median) and by 0.9 at worst, and was too wide in 7 and too narrow in 2. It lay from 0.27 eV below to 2.61 eV above the 19 measured optical gaps, which excitons can lower, and differed from them by 32% in the median. Spin–orbit coupling was included in 24 of those tests."}, "notes": ["For the gap with spin–orbit coupling, each band edge is moved as the coupling moves it in r²SCAN.", "Excitons absorb light below this gap: by some tens of meV in a covalent semiconductor, by up to several tenths of an eV in an oxide, and by 1 to 4 eV where molecular ions or separate groups, such as NO₂⁻ or VO₄³⁻, hold them.", "Coordinates of k are in the reciprocal axes of the conventional cell."], "structure": {"cell": {"a": 5.415, "b": 5.583, "c": 7.252, "alpha": 104.26, "beta": 102.65, "gamma": 106.41}, "sites": [["Ca", "2i", 0.3373, 0.6684, 0.7041], ["Zr", "1a", 0, 0, 0], ["Ti", "1b", 0, 0, 0.5], ["Si", "2i", 0.323, 0.6858, 0.2556], ["O", "2i", 0.0876, 0.9294, 0.7379], ["O", "2i", 0.0943, 0.6815, 0.3733], ["O", "2i", 0.2724, 0.3915, 0.1113], ["O", "2i", 0.323, 0.8888, 0.1289], ["O", "2i", 0.3894, 0.2396, 0.5691]], "relaxed_in": "r²SCAN", "starting_structure": "a calculated one from the Materials Project"}, "values": {"band_gap_eV": 5.59, "gap_type": "indirect, but nearly direct", "valence_top_at": "zone-boundary point k = (0, 0.5, −0.5)", "conduction_bottom_at": "zone-boundary point k = (0, 0.5, 0)", "least_direct_gap_eV": 5.61, "least_direct_gap_at": "zone-boundary point k = (0, 0.5, −0.5)", "numerical_error_eV": 0.25, "quasiparticle_weight_at_valence_top": 0.76, "quasiparticle_weight_at_conduction_bottom": 0.74, "gap_between_the_same_states_in_r²SCAN_eV": 3.67, "gap_between_the_same_states_with_bare_exchange_eV": 17.0, "band_gap_with_spin_orbit_eV": 5.58, "least_direct_gap_with_spin_orbit_eV": 5.61}, "ground_state": {"method": "r²SCAN", "program": "dft", "energy_above_hull_meV_per_atom": 10, "band_gap_eV": 3.67, "magnetic_order": "none"}, "notes_on_the_results": {"notes": ["Other k-points, in another valley or along a flat band, lie so near an edge in energy that whether the gap is direct is too close to tell. Taken at face value, the valence band is 0.02 eV lower at a point near k = (0.25, 0.25, −0.45) than at the zone-boundary point k = (0, 0.5, −0.5), and the conduction band is 0.02 eV higher at Γ than at the zone-boundary point k = (0, 0.5, 0).", "On 36 k-points, with the screening and the empty bands cut off at 100 eV, G₀W₀'s gap is an unconverged 5.69 eV between the final edge states. Extrapolating the mesh, from 18 and 36 points, changes that by +0.03 eV. The DFT code's own correction for the incomplete basis, taken from two further runs on that finer mesh, one without it and one with it and with the program's own choice of bands and screening cutoff, changes it by −0.13 eV. An edge lies between the mesh's points, where the correction is interpolated. The numerical error is about ±0.25 eV, mostly from the basis. The basis's share of that error isn't measured for this crystal, but is taken as 40% of the correction, and at least 0.25 eV.", "The compact d levels of Ti converge very slowly with the basis in GW, so where they form a band edge, the gap rests on the DFT code's correction for that basis, and may be off by a few tenths of an eV. Its accuracy isn't established for Ti, where the error may be larger.", "Spin–orbit coupling changes r²SCAN's gap by under 0.02 eV.", "As is usual, this G₀W₀ takes only the self-energy's diagonal, and linearises the quasiparticle equation. The weights Z are from the runs without the basis correction.", "The DFT code gives the quasiparticle levels and their correction for the basis, and our own scripts extrapolate them in k-points and interpolate them onto a denser mesh of k-points."]}, "run_times": {"this_property": ["G₀W₀@r²SCAN quasiparticle energies with their ground state (16 atoms, 18 k-points, 496 bands, 100 eV screening cutoff): 49 s on 4 vCPUs (Intel Xeon).", "G₀W₀@r²SCAN quasiparticle energies with their ground state (16 atoms, 36 k-points, 496 bands, 100 eV screening cutoff): 45 s on 16 vCPUs (Intel Xeon).", "r²SCAN single point with band energies, 2 runs (16 atoms, 60 k-points): 13 s (bands at 1 k-point) and 16 s (bands at 24 k-points) on 4 vCPUs (Intel Xeon).", "G₀W₀@r²SCAN quasiparticle energies without the basis correction, with their ground state (16 atoms, 36 k-points, 496 bands, 100 eV screening cutoff): 99 s on 4 vCPUs (Intel Xeon).", "G₀W₀@r²SCAN quasiparticle energies with the basis correction, with their ground state (16 atoms, 36 k-points, 334 bands, 100 eV screening cutoff): 93 s on 4 vCPUs (Intel Xeon).", "r²SCAN+SOC single point with band energies (16 atoms, 60 k-points, with a search for the band edges over many further k-points): 22 s on 16 vCPUs (Intel Xeon).", "Together these used 36 vCPU-minutes."]}}